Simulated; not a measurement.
{"property": "core-level binding energies and their shifts (XPS)", "surface": "hydroxylated hexagonal La₂O₃(0001), with 10.0 OH per nm²", "species": "Hacac (acetylacetone (enol)), adsorbed whole. 2 of its O are each bonded to 1 La of the surface; 1 of its C is bonded to 1 O of the surface; 1 of its C is bonded to 1 La of the surface. Within the adsorbate 1 O–H bond opened and 1 O–H bond formed. Within the slab 1 O–H bond opened and 1 O–H bond formed.", "structure_from": "r²SCAN+rVV10 in our DFT code relaxed it, after a search with a learned potential. It's the lowest structure found in which the adsorbate stays whole, but the search also met a lower product of a reaction. In that functional it lies at -1.17 eV from the clean slab and the free adsorbate.", "series": ["Core levels after adsorption of Hacac on hydroxylated crystalline oxides, changing the oxide", "Core levels after adsorption of Hacac on hexagonal La₂O₃(0001), changing how the surface is ended"], "slab": "The slab was cut from the bulk crystal, with 2 layers of five planes, of which the lowest is held. Water was split on it, at places that were sought with the learned potential PET-MAD and ranked in r²SCAN+rVV10. Its top layer is an oxyhydroxide, with one OH in twelve buried. Its back is bare and relaxed. Here its cell has 62 O, 36 La, 20 H and 5 C in all, on 1.20 nm², which makes 0.83 of the added species per nm². The ending has many forms. This is the lowest that a search found in this cell, and an adsorbate may bring about a lower one. The clean face is metastable, as a rearranged form of a slab of 108 atoms lies about 0.2 eV lower in r²SCAN+rVV10.", "definition": "A binding energy is the energy that takes one electron out of that atom's core shell, with the other electrons relaxed and the nuclei held, as in the main line of an X-ray photoelectron spectrum (XPS). It counts from the clean face's vacuum level, with the substrate's own lines held where they are on the clean face, as spectra are aligned in practice. A measured spectrum counts from the sample's Fermi level, and so lies several eV lower, so it's the distances between the lines here, the substrate's included, that compare with one. A shift is this line less the other, so that a positive one is a higher binding energy. Its initial-state part is the change in the depth of the shell's Kohn–Sham level without a hole, and its final-state part is the rest, which is negative where the hole is better screened. Satellites, multiplets and vibrations are left out.", "method": "Plane-wave PAW DFT in VASP 6.6.1, in r²SCAN, HSE06 and PBEsol, all on that one structure, with a cutoff of 450 eV, real-space projectors, Gaussian smearing of 0.05 eV, the Γ point, and the Coulomb kernel cut off across the vacuum. The PAW files are O, La, H and C. Each energy is the difference of two self-consistent total energies, with and without the hole (ΔSCF). The hole is spherical and has no spin, and the rest of the core is frozen. The runs have no spin. The electron leaves the slab. Our own classical correction turns the thin slab, with a hole in every cell, into a thick solid with one hole. It treats the hole as a charge in a layered dielectric (after Komsa and Pasquarello, Phys. Rev. Lett. 110, 095505, 2013), whose permittivity is the slab's own answer to a field in r²SCAN. With a hole the bands' fillings are held, with few or no empty bands, so VASP's warnings of too few bands and of their order are expected. The energy is minimised until a step gains under 3 meV, or for at most 16 steps (twice, if those still gain over 30), in PBEsol from the ground state's orbitals, and then in each other functional from the last one's. That aims at the state which grows out of the ground state, though where the hole pulls an empty level down, electrons can drift into it. Charges are Bader's, from critic2, and count the hole's own. They're only a rough guide to a shift, since a hole makes its atom's basin swell, and the border between two atoms of one element moves easily. So a species' gain of Bader electrons overstates what the hole draws from the slab, most of all where its atom is bonded to the surface. A bond here is a distance within about 0.4 Å of the sum of two covalent radii.", "scale": "The calculation gives only differences, so each functional is made to match one measured line of each element, which no shift depends on: O 1s at 539.9 eV in H2O gas (as given by Ozaki et al., 2016); C 1s at 290.84 eV in CH4 gas (as given by Wang and Chong, 2025).", "known_errors": "Our lab check was on OH, water and small molecules on oxides, half of them on TiO₂. r²SCAN missed 14 measured shifts between two lines of one element in one sample by 0.30 eV on average, or 11% of their mean size (HSE06 by 0.31 eV and PBEsol by 0.29 eV), and by 1.1 at most, and had the right sign in 14 of the 14 of 0.2 eV or more. It missed 4 distances between lines of unlike elements by 0.34 eV on average, or 0.16% (HSE06 by 0.26 eV and PBEsol by 0.53 eV), and by 0.5 at most. That met our own marks. It had no case like this one, with such a species on this sort of substrate, so these values' errors may be larger. On the molecules by which we chose the PAW files, r²SCAN's shifts differed on average from those of all-electron PySCF, whose whole core relaxes, by 0.03 eV for O (2%; 8 molecules; 0.05 eV in the final-state part alone) and 0.05 eV for C (1%; 10 molecules; 0.03 eV in the final-state part alone). In tests on a few insulators and semiconductors, a line moved by 0.03 eV on average and 0.16 at most with the holes twice as far apart, at the same coverage (21 holes, in PBEsol); by 0.03 eV on average and 0.10 at most with a thicker slab (9 holes, in PBEsol); by 0.01 eV on average and 0.08 at most with a finer k-mesh (15 holes, in PBEsol); by 0.03 eV on average and 0.13 at most with a cutoff of 600 eV and exact projectors (9 holes, in r²SCAN). Between our thin slabs of one compound, the distance of the substrate's own lines from each other varies by up to about 0.4 eV (0.7 in SrTiO₃). No shift of a surface species from a free molecule was checked against measurements, and such a one also has the error of the face's vacuum level. The lines are for this coverage, and include the field of the species in the other cells. In three PBEsol tests outside metals, a quarter of the coverage moved a line by 0.14 to 0.37 eV, or 14 to 27% of the species' change to the vacuum level. A line also depends on its structure: bonds 0.02 Å shorter moved one molecule's Hf 4f by 0.22 eV.", "not_calculated": "La's line, which charge transfer splits in two.", "substrate": {"about": "Its own lines are of a hole on one atom near the clean slab's middle, which is only 6 Å under its outermost atoms, moved by their initial-state shifts to the mean of that element's atoms there.", "doubt": "The energy of the hole in O was slow to settle, so such a line, and the shifts from it, are less sure.", "binding_energy_eV": {"O 1s": {"r²SCAN": 532.08, "HSE06": 532.0, "PBEsol": 532.34}}, "standard_deviation_of_those_atoms'_levels_in_r²SCAN_eV": {"O": 0.11}, "electronic_permittivity_in_the_slab's_middle_in_r²SCAN": 4.2, "change_of_the_vacuum_level_from_the_clean_face's_in_r²SCAN_eV": 0.35}, "lines": [{"line": "O 1s", "atom": "O1", "which_is": "O in Hacac, bonded to H and C, and to La of the surface", "atoms_like_it_with_itself": 1, "bond_lengths_ang": {"H": [1.0], "C": [1.45], "surface La": [2.67]}, "hydrogen_bonds": ["donated to O, 1.65 Å from the H"], "height_over_the_clean_face's_outermost_heavy_atom_ang": 0.7, "doubt": "Its energy was slow to settle, as La₂O₃'s is without a hole too, and so is a little less sure.", "binding_energy_eV": {"r²SCAN": 535.63, "HSE06": 535.62, "PBEsol": 535.65}, "shifts": [{"from": "the substrate's own line", "eV": {"r²SCAN": 3.55, "HSE06": 3.62, "PBEsol": 3.31}, "initial-state_part_in_r²SCAN_eV": 1.99, "final-state_part_in_r²SCAN_eV": 1.56}, {"from": "free Hacac's O bonded to H and C", "eV": {"r²SCAN": -3.06, "HSE06": -3.04, "PBEsol": -3.07}, "initial-state_part_in_r²SCAN_eV": -1.78, "final-state_part_in_r²SCAN_eV": -1.28}], "in_r²SCAN": {"bader_charge_without_and_with_the_hole_e": [-1.25, -0.77], "species'_gain_of_bader_electrons_with_the_hole": 0.23, "correction_for_the_hole's_images_already_included_eV": 3.15}}, {"line": "C 1s", "atom": "C2", "which_is": "C in Hacac, bonded to O and 2 C, and to O of the surface", "atoms_like_it_with_itself": 1, "bond_lengths_ang": {"O": [1.45], "C": [1.52, 1.53], "surface O": [1.4]}, "height_over_the_clean_face's_outermost_heavy_atom_ang": 0.9, "doubt": "Its energy was slow to settle, as La₂O₃'s is without a hole too, and so is a little less sure.", "binding_energy_eV": {"r²SCAN": 291.26, "HSE06": 291.38, "PBEsol": 291.26}, "shifts": [{"from": "free Hacac's C bonded to O and 2 C (the one at 292.87 eV in r²SCAN, 1.31, 1.38 and 1.49 Å from its heavy neighbours)", "eV": {"r²SCAN": -1.61, "HSE06": -1.63, "PBEsol": -1.6}, "initial-state_part_in_r²SCAN_eV": -0.55, "final-state_part_in_r²SCAN_eV": -1.06}], "in_r²SCAN": {"bader_charge_without_and_with_the_hole_e": [1.07, -0.06], "species'_gain_of_bader_electrons_with_the_hole": 0.66, "correction_for_the_hole's_images_already_included_eV": 3.19}}, {"line": "O 1s", "atom": "O3", "which_is": "O in Hacac, bonded to C, and to La of the surface", "atoms_like_it_with_itself": 1, "bond_lengths_ang": {"C": [1.31], "surface La": [2.7]}, "hydrogen_bonds": ["accepted from O, 1.65 Å from the H"], "height_over_the_clean_face's_outermost_heavy_atom_ang": 0.9, "doubt": "Its energy was slow to settle, as La₂O₃'s is without a hole too, and so is a little less sure.", "binding_energy_eV": {"r²SCAN": 534.45, "HSE06": 534.35, "PBEsol": 534.56}, "shifts": [{"from": "the substrate's own line", "eV": {"r²SCAN": 2.37, "HSE06": 2.35, "PBEsol": 2.22}, "initial-state_part_in_r²SCAN_eV": 1.23, "final-state_part_in_r²SCAN_eV": 1.14}, {"from": "free Hacac's O bonded to C", "eV": {"r²SCAN": -2.77, "HSE06": -2.83, "PBEsol": -2.77}, "initial-state_part_in_r²SCAN_eV": -1.47, "final-state_part_in_r²SCAN_eV": -1.3}], "in_r²SCAN": {"bader_charge_without_and_with_the_hole_e": [-1.29, -0.75], "species'_gain_of_bader_electrons_with_the_hole": 0.19, "correction_for_the_hole's_images_already_included_eV": 3.19}}, {"line": "C 1s", "atom": "C4", "which_is": "C in Hacac, bonded to H and 2 C, and to La of the surface", "atoms_like_it_with_itself": 1, "bond_lengths_ang": {"H": [1.09], "C": [1.37, 1.52], "surface La": [3.02]}, "height_over_the_clean_face's_outermost_heavy_atom_ang": 1.3, "doubt": "Its energy was slow to settle, as La₂O₃'s is without a hole too, and so is a little less sure.", "binding_energy_eV": {"r²SCAN": 287.34, "HSE06": 287.38, "PBEsol": 287.47}, "shifts": [{"from": "free Hacac's C bonded to H and 2 C", "eV": {"r²SCAN": -2.8, "HSE06": -2.78, "PBEsol": -2.77}, "initial-state_part_in_r²SCAN_eV": -1.35, "final-state_part_in_r²SCAN_eV": -1.45}], "in_r²SCAN": {"bader_charge_without_and_with_the_hole_e": [-0.06, -1.25], "species'_gain_of_bader_electrons_with_the_hole": 0.21, "correction_for_the_hole's_images_already_included_eV": 3.24}}, {"line": "C 1s", "atom": "C5", "which_is": "C in Hacac, bonded to O and 2 C", "atoms_like_it_with_itself": 1, "bond_lengths_ang": {"O": [1.31], "C": [1.37, 1.51]}, "height_over_the_clean_face's_outermost_heavy_atom_ang": 1.3, "doubt": "Its energy was slow to settle, as La₂O₃'s is without a hole too, and so is a little less sure.", "binding_energy_eV": {"r²SCAN": 289.97, "HSE06": 290.11, "PBEsol": 289.96}, "shifts": [{"from": "free Hacac's C bonded to O and 2 C (the one at 292.87 eV in r²SCAN, 1.25, 1.43 and 1.50 Å from its heavy neighbours)", "eV": {"r²SCAN": -2.9, "HSE06": -2.97, "PBEsol": -2.88}, "initial-state_part_in_r²SCAN_eV": -1.5, "final-state_part_in_r²SCAN_eV": -1.4}], "in_r²SCAN": {"bader_charge_without_and_with_the_hole_e": [0.57, -0.5], "species'_gain_of_bader_electrons_with_the_hole": 0.21, "correction_for_the_hole's_images_already_included_eV": 3.22}}, {"line": "C 1s", "atom": "C6", "which_is": "C in Hacac, bonded to 3 H and C", "atoms_like_it_with_itself": 2, "bond_lengths_ang": {"H": [1.09, 1.09, 1.09], "C": [1.53]}, "height_over_the_clean_face's_outermost_heavy_atom_ang": 2.0, "doubt": "Its energy was slow to settle, as La₂O₃'s is without a hole too, and so is a little less sure.", "binding_energy_eV": {"r²SCAN": 288.63, "HSE06": 288.67, "PBEsol": 288.62}, "shifts": [{"from": "free Hacac's C bonded to 3 H and C (the one at 291.21 eV in r²SCAN, 1.49 Å from its heavy neighbour)", "eV": {"HSE06": -2.57}, "initial-state_part_in_r²SCAN_eV": -1.31, "final-state_part_in_r²SCAN_eV": -1.27}], "in_r²SCAN": {"bader_charge_without_and_with_the_hole_e": [0.03, -1.08], "species'_gain_of_bader_electrons_with_the_hole": 0.18, "range_of_the_like_atoms'_initial-state_shifts_from_this_one_eV": [0.0, 0.34], "correction_for_the_hole's_images_already_included_eV": 3.34}}, {"line": "O 1s", "atom": "O7", "which_is": "surface O bonded to 3 La, and to C of the species", "atoms_like_it_with_itself": 1, "bond_lengths_ang": {"La": [2.48, 2.5, 2.86], "species C": [1.4]}, "height_over_the_clean_face's_outermost_heavy_atom_ang": -0.3, "doubt": "Its energy was slow to settle, as La₂O₃'s is without a hole too, and so is a little less sure.", "binding_energy_eV": {"r²SCAN": 533.94, "HSE06": 533.91, "PBEsol": 534.08}, "shifts": [{"from": "the substrate's own line", "eV": {"r²SCAN": 1.86, "HSE06": 1.91, "PBEsol": 1.74}, "initial-state_part_in_r²SCAN_eV": 0.97, "final-state_part_in_r²SCAN_eV": 0.89}], "in_r²SCAN": {"bader_charge_without_and_with_the_hole_e": [-1.29, -0.77], "correction_for_the_hole's_images_already_included_eV": 3.05}}, {"line": "O 1s", "atom": "O8", "which_is": "surface O bonded to 2 H and La", "atoms_like_it_with_itself": 1, "bond_lengths_ang": {"H": [0.96, 1.03], "La": [2.77]}, "hydrogen_bonds": ["donated to O, 1.57 Å from the H"], "height_over_the_clean_face's_outermost_heavy_atom_ang": 0.1, "doubt": "Its energy was slow to settle, as La₂O₃'s is without a hole too, and so is a little less sure.", "binding_energy_eV": {"r²SCAN": 536.96, "HSE06": 536.95, "PBEsol": 536.82}, "shifts": [{"from": "the substrate's own line", "eV": {"r²SCAN": 4.88, "HSE06": 4.95, "PBEsol": 4.49}, "initial-state_part_in_r²SCAN_eV": 2.69, "final-state_part_in_r²SCAN_eV": 2.19}], "in_r²SCAN": {"bader_charge_without_and_with_the_hole_e": [-1.33, -0.85], "correction_for_the_hole's_images_already_included_eV": 3.05}}], "agreement_of_the_functionals": {"shifts_whose_sign_they_agree_on": 10, "shifts_whose_sign_they_disagree_on": 0, "their_mean_span": "0.13 eV, or 5% of the shifts' mean size"}, "clean_face's_top_atoms'_binding_energies_in_r²SCAN_eV": ["O bonded to H and 2 La, 0.0 Å deep: 534.17", "O bonded to H and 3 La, 0.3 Å deep: 534.66", "O bonded to 4 La, 2.4 Å deep: 532.16", "O bonded to 6 La, 3.3 Å deep: 531.82", "O bonded to 5 La, 3.2 Å deep: 531.90"], "structure": {"about": "In Å, with z along the outward normal. The atoms with lines are numbered, and the rest of the species and the slab's nearest atoms follow.", "cell_ang": [[11.786, 0.0, 0.0], [-5.893, 10.207, 0.0], [0.0, 0.0, 25.0]], "atoms": ["O1 0.00 0.00 0.00", "C2 -1.32 -0.56 0.17", "O3 1.10 -2.35 0.16", "C4 -1.21 -2.02 0.58", "C5 -0.05 -2.75 0.64", "C6 -2.01 0.24 1.28", "O7 -2.01 -0.39 -1.03", "O8 -5.44 0.10 -0.60", "C -0.05 -4.09 1.33", "H -2.11 1.28 0.98", "H -1.44 0.18 2.21", "H -3.01 -0.17 1.45", "H -2.08 -2.42 1.10", "H 0.68 -4.07 2.14", "H -1.03 -4.34 1.75", "H 0.26 -4.90 0.66", "H 0.63 -0.77 0.05", "H -5.13 -0.15 0.28", "H -5.96 0.98 -0.47", "H 1.57 -4.38 -0.68", "H -1.71 2.32 -0.70", "H 2.69 -0.53 0.06", "H -1.77 -4.90 -0.52", "O 2.76 -0.27 -0.86", "La -2.08 -2.54 -2.26", "H -3.92 -3.72 0.06", "La -3.56 0.99 -2.43", "O -6.75 2.32 -0.67", "La 0.11 0.79 -2.54", "O 1.58 -4.51 -1.64", "La 2.27 -2.22 -2.27", "H 1.96 1.73 -0.64", "H -4.55 2.84 -0.18", "O -1.70 -4.96 -1.48", "H 3.84 -3.35 0.03", "O -1.39 2.45 -1.60", "O -4.00 -1.24 -3.04", "O -5.69 1.59 -3.22", "O -4.06 -3.57 -0.88", "O -1.74 0.30 -3.99", "La -5.78 -2.53 -2.26"]}, "run_times": ["the ground state of a slab in VASP, in PBEsol and then r²SCAN and then HSE06, with its answer to a field (123 atoms): 4,835 s on 16 vCPUs (Intel Xeon).", "a core hole of a slab in VASP, in PBEsol and then r²SCAN and then HSE06, 8 runs (123 atoms): 2,141 to 3,397 s each on 16 vCPUs (AMD EPYC, Intel Xeon)."]}